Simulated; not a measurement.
{"material": "amorphous SiO₂/largely crystalline HfO₂ with an oxide layer of 75% Pm and 25% Mg", "family": "dipole layers between amorphous silica and largely crystalline hafnia", "design": {"dopant": "Pm", "codopant": "Mg", "share": 25}, "added_cations_1e14_per_cm2": {"Mg": 1.81, "Pm": 5.44}, "method": "Learned potentials made this structure. NEP89 quenched the two films, and PET-MAD relaxed them, and then, with every mass set to 25 u, melted the middle of the stack at 5000 K, held it at 3200 K for 4.5 ps, cooled it to 1400 K in 9 ps and then to 100 K, and relaxed it. r²SCAN in our DFT code at 500 eV (PAW, Γ point, dipole correction) then relaxed it for up to 12 steps, towards 0.12 eV/Å. Atoms tagged 0 stayed where the potentials put them, and those tagged 2 moved as one body. The undoped stacks' and crystalline oxides' values were calculated beforehand in our DFT code, with the same PAW files. A threshold shift is the vacuum step of a blank, which is the same stack with a layer of HfO₂, less this stack's. The learned potential is poor for open 4f shells, so it melted La in place of Pm, and only the DFT relaxation tells the two apart. There Pm is trivalent, with its 4f electrons held in the core, so their levels are left out of the gap.", "check_against_measurements": "This method missed its check: for six elements, differences between mean shifts were 0.32 V off, where 0.25 was allowed and predicting no change gives 0.44. That supports a large change's direction, and not its size. The other quantities are unchecked. No measured shift was compared for Pm.", "limits": "There is no silicon channel, gate metal or fixed charge, and the layer was put at the interface by hand. The potentials have no explicit long-range electrostatics. PET-MAD's energies favour large dipoles more than r²SCAN's do, so it probably exaggerates differences between layers. The slab's free faces can set its gap. The melt's height is fixed by an assumed volume for each oxide, which the added thickness mostly repeats.", "note": "This is one small glass. Its step scatters from glass to glass by 0.6 to 1.2 V, depending on the layer, so only the mean of many is a prediction. A state's shares are as our DFT code divides it among the atoms, and another division would give other shares.", "caution": "Some of these results are doubtful; see the notes after them.", "zero_of_the_shifts": "The blank only adds HfO₂ to HfO₂, which should shift nothing, yet its vacuum step lies 0.26 ± 0.05 V from that of the stack with no layer, for an unknown cause. So the zero of these shifts is unsure by about that much, and those from the blank were mostly more negative than the measured ones.", "threshold_shift_of_all_cells_V": {"mean": -0.619, "standard_error": 0.078, "cells": 128, "mean_from_the_stack_with_no_layer": -0.355}, "r2SCAN": {"vacuum_step_hafnia_less_silica_eV": -0.142, "slab_gap_eV": 4.023, "highest_filled_state_shares": {"Si": 0.0, "O": 0.96, "Hf": 0.04, "Pm": 0.0, "Mg": 0.0}, "lowest_empty_state_shares": {"Si": 0.01, "O": 0.4, "Hf": 0.46, "Pm": 0.12, "Mg": 0.01}, "threshold_shift_V": -1.386, "largest_force_left_eV_per_angstrom": 0.118, "dopants": {"Mg": {"effective_coordination_number": 4.22, "oxygen_bond_angstrom": 2.035, "share_of_its_oxygens_on_Si": 0.33, "share_of_its_oxygens_on_Hf": 0.78}, "Pm": {"effective_coordination_number": 5.65, "oxygen_bond_angstrom": 2.397, "share_of_its_oxygens_on_Si": 0.28, "share_of_its_oxygens_on_Hf": 0.83}}, "Si_O_Si_bridges": 43, "oxygens_on_one_Si": 10, "O_O_bonds": 0}, "structure_from_the_learned_potentials": {"cell_angstrom": [10.5, 10.5, 29.0], "elements": "Si O O O O O O O O O Si O Si O O Si Si Si O O O O Si O O O O O Si O O Si O O O Si Si O O O O O O O O Si O Si O O Si Si Si O Si Si Si Si O O Si O O Si O O O Si O O Si O O O Hf Hf Hf O O Hf Hf O O O O Hf O O O Hf O O Hf O O O Hf O O Hf Hf Hf O Hf O O O O Hf O Hf O O O Hf Hf O O O O Hf O Hf O Hf O O O O Hf O O O O O O O Hf O O O O Hf Hf O Pm O Mg O Pm Pm O O Pm Mg O O O Pm Pm O O O", "tags": "1011111110001011000010010010010011111100010010001011111110001100110001112112111111112222111212121212212112212222211121222121221212221121112112221111111111111111111", "positions_angstrom": [[8.125, 6.556, 12.455], [1.604, 3.578, 8.643], [8.956, 1.543, 9.756], [0.253, 2.902, 10.756], [7.662, 5.041, 11.985], [8.118, 9.596, 9.781], [6.072, 2.773, 11.982], [5.718, 4.666, 10.249], [5.591, 9.33, 10.537], [5.848, 6.997, 9.005], [1.526, 3.075, 7.109], [8.261, 9.441, 5.378], [8.765, 0.15, 13.119], [1.726, 1.472, 7.044], [9.683, 6.731, 11.925], [4.9, 9.742, 14.109], [8.939, 3.014, 6.024], [4.393, 4.19, 7.051], [9.164, 0.213, 7.501], [5.529, 4.785, 5.993], [4.37, 1.048, 10.696], [5.599, 0.946, 6.207], [9.341, 0.075, 5.884], [9.998, 2.244, 16.522], [7.541, 5.536, 7.563], [2.897, 3.779, 6.446], [7.487, 10.332, 12.166], [0.413, 10.182, 5.622], [8.28, 0.438, 8.822], [2.809, 3.154, 15.954], [4.138, 5.215, 8.284], [7.196, 8.347, 6.01], [0.369, 5.486, 9.911], [7.279, 7.752, 11.707], [0.772, 0.293, 10.07], [10.248, 1.396, 10.694], [1.397, 9.4, 9.48], [3.586, 2.62, 12.737], [1.435, 9.415, 7.862], [3.192, 10.084, 5.974], [8.231, 4.339, 5.321], [9.952, 0.824, 12.182], [5.116, 2.912, 7.747], [6.744, 0.899, 8.537], [8.634, 6.806, 9.553], [7.1, 5.345, 6.003], [7.702, 2.66, 7.048], [7.386, 6.855, 8.506], [2.906, 9.401, 10.123], [7.171, 6.848, 5.323], [1.13, 4.078, 10.089], [4.825, 5.871, 9.614], [4.806, 1.744, 12.131], [8.379, 1.146, 14.312], [4.369, 10.126, 9.846], [10.068, 6.82, 10.317], [7.123, 9.229, 11.035], [1.708, 10.411, 6.605], [7.702, 8.119, 7.54], [9.097, 1.572, 5.233], [6.17, 4.394, 11.769], [2.648, 5.089, 13.618], [4.488, 10.1, 8.203], [6.295, 1.896, 7.345], [0.489, 8.149, 10.019], [5.084, 0.635, 13.282], [5.653, 8.899, 6.028], [4.717, 10.113, 6.594], [10.487, 3.394, 6.535], [2.311, 4.238, 11.177], [2.416, 3.742, 12.732], [3.978, 6.548, 10.801], [4.683, 6.034, 23.767], [3.307, 5.559, 19.231], [9.693, 4.89, 17.125], [6.122, 9.537, 22.24], [10.102, 1.984, 18.605], [3.881, 7.65, 17.915], [6.466, 9.532, 20.048], [1.178, 9.554, 16.633], [5.464, 7.979, 19.177], [1.92, 0.579, 18.001], [6.184, 2.687, 20.065], [0.957, 6.145, 20.133], [2.242, 6.036, 23.716], [0.872, 2.536, 22.235], [9.934, 9.536, 23.767], [5.007, 0.787, 21.949], [6.221, 9.029, 14.708], [7.888, 2.239, 15.877], [4.785, 0.765, 18.701], [10.256, 7.786, 21.952], [6.825, 0.916, 19.364], [5.008, 7.785, 21.954], [1.844, 7.33, 12.685], [10.258, 4.287, 21.951], [3.742, 6.742, 12.815], [2.242, 2.537, 23.708], [0.528, 5.025, 15.533], [8.788, 4.285, 23.344], [6.125, 2.536, 22.245], [5.031, 4.295, 19.362], [9.934, 6.036, 23.767], [2.338, 7.722, 19.556], [6.484, 8.155, 17.489], [5.007, 4.285, 21.953], [2.283, 0.784, 21.753], [1.026, 4.214, 17.913], [0.873, 6.037, 22.241], [2.242, 9.54, 23.714], [3.535, 4.284, 23.341], [7.492, 2.539, 23.723], [7.535, 4.282, 21.76], [1.142, 8.179, 15.142], [1.822, 4.273, 19.708], [1.094, 2.554, 15.293], [7.535, 0.791, 21.76], [0.906, 2.42, 20.092], [7.534, 7.786, 21.759], [4.682, 9.535, 23.764], [3.536, 0.784, 23.339], [0.988, 9.314, 20.121], [6.122, 6.035, 22.243], [6.096, 2.785, 15.196], [3.536, 7.784, 23.342], [7.492, 9.539, 23.714], [1.225, 7.956, 17.942], [2.285, 4.288, 21.754], [8.023, 6.61, 14.057], [8.787, 7.785, 23.343], [9.936, 2.535, 23.764], [10.256, 0.785, 21.949], [3.718, 9.213, 19.912], [5.863, 6.128, 19.959], [4.683, 2.533, 23.767], [3.441, 2.923, 19.513], [6.982, 1.283, 17.345], [3.028, 0.663, 19.654], [7.492, 6.037, 23.716], [4.052, 10.0, 15.512], [1.341, 0.561, 15.12], [2.285, 7.786, 21.758], [0.872, 9.536, 22.239], [8.788, 0.786, 23.343], [9.465, 9.326, 13.702], [9.538, 8.467, 19.185], [9.799, 9.641, 17.066], [4.877, 8.253, 16.253], [5.068, 4.37, 17.402], [1.421, 9.47, 13.223], [2.838, 5.522, 16.643], [4.333, 6.646, 15.117], [9.012, 3.559, 18.59], [6.171, 5.09, 15.148], [0.907, 6.32, 14.083], [9.126, 6.733, 17.459], [1.118, 3.024, 13.377], [5.282, 5.199, 12.871], [8.286, 8.385, 15.682], [4.518, 1.705, 16.572], [4.013, 8.761, 13.152], [8.213, 4.229, 15.928], [8.862, 0.6, 19.223]]}, "structure_after_r2SCAN": {"cell_angstrom": [10.5, 10.5, 29.0], "elements": "Si O O O O O O O O O Si O Si O O Si Si Si O O O O Si O O O O O Si O O Si O O O Si Si O O O O O O O O Si O Si O O Si Si Si O Si Si Si Si O O Si O O Si O O O Si O O Si O O O Hf Hf Hf O O Hf Hf O O O O Hf O O O Hf O O Hf O O O Hf O O Hf Hf Hf O Hf O O O O Hf O Hf O O O Hf Hf O O O O Hf O Hf O Hf O O O O Hf O O O O O O O Hf O O O O Hf Hf O Pm O Mg O Pm Pm O O Pm Mg O O O Pm Pm O O O", "tags": "1011111110001011000010010010010011111100010010001011111110001100110001112112111111112222111212121212212112212222211121222121221212221121112112221111111111111111111", "positions_angstrom": [[8.103, 6.572, 12.409], [1.604, 3.578, 8.643], [8.946, 1.552, 9.744], [0.191, 2.99, 10.713], [7.706, 5.058, 11.908], [8.114, 9.569, 9.722], [6.156, 2.79, 11.855], [5.746, 4.681, 10.193], [5.572, 9.332, 10.52], [5.848, 6.997, 9.005], [1.526, 3.075, 7.109], [8.261, 9.441, 5.378], [8.778, 0.162, 13.002], [1.726, 1.472, 7.044], [9.685, 6.761, 11.922], [4.859, 9.811, 13.94], [8.939, 3.014, 6.024], [4.393, 4.19, 7.051], [9.164, 0.213, 7.501], [5.529, 4.785, 5.993], [4.392, 1.1, 10.602], [5.599, 0.946, 6.207], [9.341, 0.075, 5.884], [9.943, 2.216, 16.211], [7.541, 5.536, 7.563], [2.897, 3.779, 6.446], [7.501, 10.366, 12.051], [0.413, 10.182, 5.622], [8.28, 0.438, 8.822], [2.82, 3.157, 15.717], [4.138, 5.215, 8.284], [7.196, 8.347, 6.01], [0.409, 5.57, 9.875], [7.271, 7.755, 11.638], [0.822, 0.412, 9.958], [10.272, 1.456, 10.638], [1.395, 9.463, 9.472], [3.669, 2.704, 12.626], [1.435, 9.415, 7.862], [3.192, 10.084, 5.974], [8.231, 4.339, 5.321], [10.033, 0.76, 12.086], [5.116, 2.912, 7.747], [6.744, 0.899, 8.537], [8.652, 6.817, 9.534], [7.1, 5.345, 6.003], [7.702, 2.66, 7.048], [7.386, 6.855, 8.506], [2.89, 9.448, 10.13], [7.171, 6.848, 5.323], [1.122, 4.135, 10.06], [4.827, 5.875, 9.6], [4.867, 1.81, 12.016], [8.368, 1.244, 14.088], [4.363, 10.146, 9.836], [10.078, 6.876, 10.312], [7.114, 9.231, 10.976], [1.708, 10.411, 6.605], [7.702, 8.119, 7.54], [9.097, 1.572, 5.233], [6.216, 4.414, 11.704], [2.661, 5.13, 13.528], [4.488, 10.1, 8.203], [6.295, 1.896, 7.345], [0.445, 8.258, 10.052], [5.134, 0.694, 13.148], [5.653, 8.899, 6.028], [4.717, 10.113, 6.594], [10.487, 3.394, 6.535], [2.344, 4.271, 11.088], [2.468, 3.786, 12.638], [3.975, 6.572, 10.75], [4.571, 6.164, 23.386], [3.178, 5.618, 18.807], [9.657, 4.989, 16.846], [6.009, 9.668, 21.859], [10.058, 1.904, 18.277], [3.787, 7.722, 17.628], [6.316, 9.66, 19.704], [1.042, 9.637, 16.33], [5.356, 8.086, 18.877], [1.644, 0.749, 17.682], [6.092, 2.813, 19.692], [0.834, 6.265, 19.746], [2.129, 6.166, 23.334], [0.759, 2.667, 21.854], [9.821, 9.666, 23.385], [4.895, 0.917, 21.568], [6.158, 9.011, 14.459], [7.856, 2.351, 15.616], [4.656, 0.922, 18.336], [10.144, 7.917, 21.571], [6.715, 1.018, 19.029], [4.896, 7.916, 21.572], [1.836, 7.327, 12.479], [10.145, 4.417, 21.57], [3.72, 6.807, 12.752], [2.129, 2.667, 23.327], [0.46, 5.08, 15.245], [8.675, 4.415, 22.963], [6.012, 2.666, 21.864], [4.911, 4.387, 19.035], [9.821, 6.166, 23.385], [2.246, 7.831, 19.193], [6.422, 8.224, 17.215], [4.895, 4.415, 21.571], [2.17, 0.914, 21.372], [1.009, 4.281, 17.518], [0.76, 6.167, 21.859], [2.129, 9.67, 23.332], [3.423, 4.414, 22.96], [7.38, 2.669, 23.341], [7.423, 4.412, 21.378], [1.141, 8.219, 14.889], [1.691, 4.376, 19.343], [1.092, 2.546, 15.098], [7.422, 0.922, 21.379], [0.824, 2.504, 19.733], [7.422, 7.916, 21.378], [4.57, 9.666, 23.383], [3.423, 0.915, 22.957], [0.871, 9.448, 19.749], [6.009, 6.165, 21.861], [6.076, 2.91, 14.901], [3.424, 7.915, 22.961], [7.38, 9.67, 23.332], [1.1, 8.066, 17.623], [2.173, 4.418, 21.373], [7.939, 6.637, 14.001], [8.674, 7.916, 22.962], [9.823, 2.665, 23.383], [10.144, 0.916, 21.567], [3.578, 9.371, 19.526], [5.721, 6.222, 19.621], [4.57, 2.664, 23.386], [3.328, 3.03, 19.21], [6.888, 1.381, 17.023], [2.886, 0.829, 19.29], [7.38, 6.167, 23.334], [4.092, 10.134, 15.365], [1.346, 0.565, 14.791], [2.172, 7.916, 21.377], [0.76, 9.666, 21.858], [8.675, 0.916, 22.962], [9.416, 9.327, 13.622], [9.496, 8.548, 18.847], [9.658, 9.693, 16.74], [4.795, 8.302, 16.012], [4.988, 4.458, 17.06], [1.346, 9.45, 13.03], [2.823, 5.465, 16.337], [4.3, 6.698, 14.903], [9.031, 3.547, 18.234], [6.129, 5.151, 15.004], [0.808, 6.376, 13.837], [9.046, 6.838, 17.186], [1.158, 3.034, 13.2], [5.318, 5.225, 12.79], [8.149, 8.403, 15.522], [4.567, 1.785, 16.223], [3.866, 8.886, 13.032], [8.17, 4.331, 15.686], [8.745, 0.577, 18.894]]}, "notes_on_the_results": {"known_limit": "Where our DFT code holds a lanthanide's 4f shell in the core, it uses pslibrary's PAW files with an added f projector. That projector was set by agreement with VASP, so a repeat in VASP isn't wholly independent. "}, "run_times": ["melt and quench of 2 cells with the learned potential PET-MAD, 64 runs (163 atoms): 2,687 to 6,973 s each on 4 vCPUs (AMD EPYC, Intel Xeon).", "r²SCAN relaxation in our DFT code, 128 runs (163 atoms): 160 to 1,145 s each on 16 vCPUs (AMD EPYC, Intel Xeon).", "HSE06 single point in our DFT code, 4 runs (163 atoms): 549 to 961 s each on 16 vCPUs (AMD EPYC, Intel Xeon)."]}